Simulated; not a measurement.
{"formula": "PrLuSe3", "space_group": "Cmcm", "property": "electric field gradients and quadrupole couplings", "method": {"name": "r²SCAN+rVV10", "program": "our DFT code", "known_error": "In our tests on 74 crystals, 83 quadrupole couplings of various elements lay typically 10% from the measured ones, and within 25% four times in five, though small ones can be far off."}, "notes": ["The gradients are for atoms at rest. Vzz is the tensor's principal value of largest size. A coupling is the size of eQVzz/h, for the isotope's tabulated quadrupole moment Q (Stone, IAEA, INDC(NDS)-0833, 2021). A site's number counts its element's sites in the structure's order.", "Spin–orbit coupling is left out, which can move the gradients at and beside Lu. In our tests it moved some heavy elements' by next to nothing, and Bi's in Bi₂Se₃ by over half.", "Any hyperfine field from the 4f moments of Pr is left out.", "The remaining notes are on the crystal's structure and ground state.", "Pr is calculated as trivalent, with its 4f electrons held in the core, so their moment and levels are left out. Its PAW file is pslibrary's, regenerated with an added f projector that was set by agreement with VASP."], "caution": "The crystal's structure or ground state is in some doubt; see the notes after the results.", "values": {"sites": {"Pr": {"Vzz_1e21_V_per_m2": null}, "Lu": {"Vzz_1e21_V_per_m2": -8.2, "asymmetry": 0.27, "Vzz_axis": "towards a neighbouring Se", "isotope": "175Lu", "quadrupole_coupling_size_MHz": 692, "highest_NQR_line_MHz": 147}, "Se1": {"Vzz_1e21_V_per_m2": 4.59, "asymmetry": 0.42}, "Se2": {"Vzz_1e21_V_per_m2": -5.06, "asymmetry": 0.11}}}, "structure": {"cell": {"a": 4.02, "b": 13.026, "c": 9.926}, "sites": [["Pr", "4c", 0, 0.2522, 0.25], ["Lu", "4a", 0, 0, 0], ["Se", "4c", 0, 0.9163, 0.25], ["Se", "8f", 0, 0.3573, 0.5613]], "relaxed_in": "r²SCAN+rVV10", "starting_structure": "a measured one from the Crystallography Open Database"}, "ground_state": {"method": "r²SCAN+rVV10", "program": "our DFT code", "energy_above_hull_meV_per_atom": 0, "magnetic_order_without_4f_moments": "none"}, "notes_on_the_results": {"notes": ["In 10²¹ V/m², Vzz comes out as −6.56 (asymmetry 0.66) at Pr. That isn't given as a value, since the 4f electrons are frozen as a round shell, which leaves out their own gradient.", "The remaining notes are on the crystal's structure and ground state.", "Learned potentials relaxed some other structures of this formula and put them higher, and DFT didn't calculate them, so one may still be lower.", "At its size, the gap in r²SCAN+rVV10 is typically 20 to 40% too narrow, by our tests, and can be under half the real one."]}, "run_times": {"this_property": ["Our DFT code, r²SCAN+rVV10 single point with electric field gradients (10 atoms, 162 k-points): 33 s on 4 vCPUs (AMD EPYC)."]}}